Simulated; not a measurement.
{"fragment": "Co(EtCp)", "formula": "CoC7H9", "covered_by": "Si*, 24 in the cell, or 16.1 a nm²", "abbreviations": {"EtCp": "ethylcyclopentadienyl, C7H9"}, "face": "CoSi₂(111)", "about": "Part of a network of reactions for the thermal atomic layer deposition of CoSi2 on itself. The slab was cut from the crystal at rev-vdW-DF2's lattice (a = 5.349 Å), and is 10.7 Å thick, with its lowest 50% of atoms held and Si outermost. In rev-vdW-DF2 it had the lowest surface energy of 18 endings of 9 low-index faces that aren't polar, each in its smallest cell, at chemical potentials midway between those of the film's equilibria with its two neighbouring solids. In rev-vdW-DF2's tests of this slab with Cl, CO and an adatom, a finer k-mesh than the energies' moved an energy of adsorption by up to 0.02 eV (1.6%), a wider cell (where the site was the same) by 0.01 eV (1.2%), and more held layers by 0.09 eV (7.5%), where the percentages are of those energies' mean size.", "method": "Plane-wave PAW DFT in our DFT code. rev-vdW-DF2 made the structures and vibrations, from starts that learned potentials proposed, and r²SCAN+rVV10, optB88-vdW and RPBE are single points on those structures. optB88-vdW is close kin to rev-vdW-DF2, so their agreement shows little. RPBE has no dispersion, so it binds large fragments too weakly, to the slab and to each other. A star marks what is adsorbed. Energies are electronic, with no zero-point energy unless they say so. PET-MAD ran with D3 dispersion. The slab is Co48Si96, with its lowest 72 atoms held, in a cell of 1.49 nm² by 32.5 Å, with a dipole correction. Its k-mesh is 2×2 shifted for structures and 3×3 shifted for energies, which are extrapolated from a Gaussian smearing of 0.2 eV. Each energy had a search for lower electronic states. rev-vdW-DF2's also tested for a magnet, and the other methods have spin only where it found one. In a bond or a structure the slab's atoms are marked (s) and the layer's (l), and z is from the slab's highest atom under the layer alone. Atoms count as bonded within 1.22 times the sum of their covalent radii plus 0.1 Å, and hollows of different stacking aren't told apart. Wavenumbers are with the slab held still, so by the reduced mass the stretch of a bond to one of its atoms is too low, by up to about half where that atom is much the lighter. The layer is held still too, so the stretch of a heavy atom's bond to one of its light atoms can be several times too low. The layer serves as the surface. Its atoms stay near their places in the lowest arrangement found in which all touch the slab, and none of the slab's moves by over about 1.8 Å. Each energy is taken against that layer alone. Whatever the equation names is added to the whole layer. Whether such a layer would form, or last at a process's temperature, isn't tested here.", "the_layer_alone_in_rev-vdW-DF2": {"copies_by_their_bonds": {"Si to 1 Si": 12, "Si to 1 Co and 3 Si": 12}, "contacts_of_bonding_length_between_copies": {"Si–Si": 36}}, "known_errors": ["Against 9 binding energies of H, O and small molecules on Ru, Rh and Ir, derived from measurements, the mean absolute error was 0.33 eV (29% of the mean size) in rev-vdW-DF2, 0.49 (43%) in r²SCAN+rVV10, 0.33 (29%) in optB88-vdW and 0.29 (25%) in RPBE. In rev-vdW-DF2, all of them were too strong. RPBE's error is mostly that of NH₃ and two alkanes, which it binds too weakly or not at all. In rev-vdW-DF2, 7 differences between them of over 0.2 eV (0.61 on average) were 25% off, and 100% had the right sign. So rev-vdW-DF2 missed our pass mark (0.2 eV and 25%, with differences under 50% off and 85% right in sign). Trends between faces are barely tested. No measured case had a halogen, a precursor or a large ligand, or was on Mo or a compound.", "In all 26 whole reactions that were checked against tabulated enthalpies (of metal halides, carbonyls and RuO₄), all four methods put the way from the gaseous precursor to the film too far uphill, by a mean 1.6 to 1.9 eV a molecule (47% to 57% of the mean size). Their spread doesn't show this error, and how it's shared among the steps is unknown.", "That check is of clean faces. Among spectators only two values were checked, water's binding among O on Ru and CO's barrier to burning among O on Rh (with 0.44 of a layer, against the measured 0.5), and the mean absolute error was 0.18 eV (20% of the mean size) in rev-vdW-DF2, 0.33 (37%) in r²SCAN+rVV10, 0.18 (21%) in optB88-vdW and 0.27 (30%) in RPBE. These are too few for a pass.", "A lower arrangement may exist. A fragment that is no step's reactant has seldom had such a start.", "Of 161 random states and tops on covered faces, a search twice as long from another seed found one lower by over 0.1 eV for 29 (18%), by 1.12 eV at most, and only a higher one for 25. It found one for 1 of the 2 that had none.", "In 14 random cases with no spin in the narrower cells, VASP's r²SCAN+rVV10 gave the saddles' heights over their two ends within 0.008 eV of this program's on average (1.0% of their mean size), and 0.04 eV at worst."], "search": "The learned potential PET-MAD relaxed 112 starts, and then 96 changes to the lowest. Another learned potential relaxed the lowest again, with more starts. DFT relaxed 4 of the proposed structures.", "reaction": "Co(solid) + 7 CH4(g) → Co(EtCp)* + 9.5 H2(g)", "its_energy_eV": {"covered": {"rev-vdW-DF2": 5.37, "r²SCAN+rVV10": 6.14, "optB88-vdW": 5.38, "RPBE": 7.3, "range": "1.93 eV, 32% of their mean size (0.77 eV without RPBE)", "signs": "agree"}, "clean": {"rev-vdW-DF2": 5.0, "r²SCAN+rVV10": 5.79, "optB88-vdW": 5.07, "RPBE": 6.92}}, "rise_from_the_clean_face_eV": {"rev-vdW-DF2": 0.36, "r²SCAN+rVV10": 0.35, "optB88-vdW": 0.31, "RPBE": 0.39, "range": "0.08 eV, 23% of their mean size (0.05 eV without RPBE)", "signs": "agree"}, "in_rev-vdW-DF2": {"bonded": "Co to 4 Si", "bonded_on_the_clean_face": "Co to 3 Co and 4 Si", "bonds_to_the_slab_Å": {"Co1–Si(l)": [2.28, 2.38, 2.38, 2.38]}, "own_bonds_Å": {"C2–C6": 1.53, "Co1–C9": 2.16, "C6–C9": 1.5, "Co1–C10": 2.11, "C9–C10": 1.43, "Co1–C12": 2.09, "C10–C12": 1.44, "Co1–C14": 2.09, "C12–C14": 1.43, "Co1–C16": 2.11, "C9–C16": 1.44, "C14–C16": 1.43}, "bader_charge_e": -0.04, "bader_charges_e": {"Co1": 0.04, "C2": 0.02, "C6": 0.06, "C9": -0.07, "C10": -0.11, "C12": -0.1, "C14": -0.1, "C16": -0.11}, "work_function_eV": {"the_layer_alone": 5.13, "with_it": 4.2}, "wavenumbers_cm-1": "42 61 66 98 135 164 182 198 222 259 326 340 374 426 566 567 609 752 814 827 830 866 889 904 970 1007 1030 1043 1046 1059 1187 1214 1242 1294 1337 1356 1365 1378 1414 1438 1444 1455 2909 2930 2933 2991 3020 3119 3125 3133 3139", "structure_Å": "Co1 0.00 0.00 3.54; C2 1.87 -3.02 5.72; H3 2.39 -2.49 6.54; H4 2.41 -2.80 4.79; H5 1.96 -4.10 5.90; C6 0.40 -2.61 5.64; H7 -0.13 -3.22 4.88; H8 -0.10 -2.84 6.59; C9 0.17 -1.15 5.36; C10 -1.11 -0.53 5.25; H11 -2.07 -1.05 5.28; C12 -0.93 0.89 5.18; H13 -1.72 1.64 5.12; C14 0.47 1.15 5.22; H15 0.94 2.13 5.24; C16 1.15 -0.11 5.30; H17 2.23 -0.24 5.35; Si(l) 1.08 1.82 2.44; Si(l) -2.10 -0.01 2.43; Si(l) 1.07 -1.83 2.45; Si(l) 0.02 0.00 1.25"}, "notes": ["Some of the clean face's values are from a cell of another width."], "run_times": ["a search for a fragment's layers with the learned potential PET-MAD (179 atoms): 16,302 s on 16 vCPUs (Intel Xeon).", "anneals by molecular dynamics, and relaxations with a learned potential, and not DFT (168 atoms): 153 s on one shared H100.", "relaxations with a learned potential, and not DFT, 2 runs (168 to 185 atoms): 1 to 34 s each on one shared H100.", "rev-vdW-DF2 relaxation of a slab in our DFT code, 6 runs (168 to 185 atoms): 102 to 1,115 s each on 16 vCPUs (AMD EPYC, Intel Xeon).", "rev-vdW-DF2 single point on a slab in our DFT code, with a search for lower electronic states, 3 runs (168 atoms): 45 to 819 s each on 16 vCPUs (AMD EPYC, Intel Xeon).", "a search for a fragment's poses with the learned potential PET-MAD (185 atoms): 3,337 s on 16 vCPUs (Intel Xeon).", "r²SCAN+rVV10 single point on a slab in our DFT code, with a search for lower electronic states, 2 runs (168 to 185 atoms): 731 to 850 s each on 16 vCPUs (Intel Xeon).", "optB88-vdW single point on a slab in our DFT code, with a search for lower electronic states, 2 runs (168 to 185 atoms): 122 to 179 s each on 16 vCPUs (AMD EPYC).", "RPBE single point on a slab in our DFT code, with a search for lower electronic states, 2 runs (168 to 185 atoms): 120 to 165 s each on 16 vCPUs (AMD EPYC, Intel Xeon).", "a run of our DFT code that needed more memory (185 atoms): 550 s on 16 vCPUs (Intel Xeon).", "rev-vdW-DF2 single point on a slab in our DFT code, with a search for lower electronic states (185 atoms): 1,565 s on 32 vCPUs (Intel Xeon).", "rev-vdW-DF2 force constants of an adsorbate by finite differences in our DFT code, 3 runs (185 atoms): 1,335 to 3,045 s each on 16 vCPUs (AMD EPYC, Intel Xeon)."]}